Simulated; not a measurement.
{"formula": "Zr2Pd3", "space_group": "Cmcm", "property": "relaxed structure and formation energy", "method": {"name": "r²SCAN", "program": "dft", "known_error": "On alloys and other crystals with few anions or none in our tests, it missed measured formation enthalpies by 0.05 eV per atom and volumes by 1.5% on average. Its competing phases and elements may have used any of our builds. Put on one zero, their energies agreed within 0.13 meV per atom in nine of ten, but about one magnetic run in fifty ended in another state."}, "notes": ["A learned potential took the relaxation's first steps, and DFT finished it. No distortion of lower symmetry was looked for, except any that an order of spins or orbitals brings, so the crystal may be unstable against one.", "The hull is built from a list of measured and predicted phases of these elements, in the same method. Most of those were relaxed by a learned potential and then loosely by DFT, which in a few left the potential's cell as it was.", "In our tests the cohesive energies of 22 transition metals missed by 0.4 eV per atom on average, and a compound carries its elements' errors in proportion.", "The states at the Fermi level are averaged over about 0.1 eV.", "A label such as Pd1 counts that element's sites, in the structure's order.", "The formation energy is relative to ω-Zr (lower in r²SCAN than its usual form) and fcc Pd (ferromagnetic in r²SCAN, unlike the real metal; the moments lower that metal by about 10 meV per Pd atom)."], "values": {"formation_energy_eV_per_atom": -0.736, "energy_above_hull_meV_per_atom": 21, "cohesive_energy_eV_per_atom": 5.47, "band_gap_eV": 0.0, "states_at_fermi_level_per_eV_per_atom": 0.56, "unenhanced_sommerfeld_coefficient_mJ_per_K2_per_mol_of_atoms": 1.33, "density_g_per_cm3": 9.37, "volume_Å3_per_atom": 17.79, "magnetic_order": "none", "dimensions_of_bonding": 3, "is_polar": false, "nearest_neighbours_Å": {"Zr–Pd": 2.75}, "neighbours": {"Zr": "9 Pd at 2.75 to 3.08 Å and 5 Zr (1 at 3.26, 2 at 3.38 and 2 at 3.54 Å)", "Pd1": "8 Zr (2 at 2.84, 4 at 2.94 and 2 at 3.08 Å) and 4 Pd (2 at 2.94 and 2 at 3.18 Å) [distorted anticuboctahedron]", "Pd2": "5 Zr at 2.75 to 2.86 Å and 7 Pd (5 at 2.89 to 2.94 and 2 at 3.32 Å)"}, "lowest_mixture_of_other_formulas": [{"formula": "Zr7Pd10", "space_group": "Cmce", "share_of_atoms": 0.927, "formation_energy_eV_per_atom": -0.75, "structure_is_by_analogy": true}, {"formula": "ZrPd3", "space_group": "P6_3/mmc", "share_of_atoms": 0.073, "formation_energy_eV_per_atom": -0.847, "structure_is_from": "the Materials Project"}], "energy_above_that_mixture_meV_per_atom": 21}, "structure": {"cell": {"a": 14.845, "b": 4.929, "c": 4.862}, "sites": [["Zr", "8g", 0.1099, 0.2383, 0.25], ["Pd", "4c", 0, 0.7087, 0.25], ["Pd", "8g", 0.1976, 0.729, 0.25]], "relaxed_in": "r²SCAN", "before_relaxation": {"source": "a calculated one from the Alexandria database", "space_group": "Cmcm", "cell": {"a": 14.911, "b": 4.952, "c": 4.914}, "sites": [["Zr", "8g", 0.1098, 0.2385, 0.25], ["Pd", "4c", 0, 0.7158, 0.25], ["Pd", "8g", 0.1977, 0.7304, 0.25]]}}, "notes_on_the_results": {"notes": ["Another structure of this formula, one built by analogy with a form of Ti₂Pd₃, in space group I4/mmm, lies 3 meV per atom above the crystal, which counts as a tie, and has nearly the same volume.", "No lower state came from starting with parallel or opposed spins."]}, "run_times": {"relaxation_and_ground_state": ["The learned potential PET-MAD, first guess at the structure, which DFT may not use (10 atoms): 13 s on 4 vCPUs (AMD EPYC).", "r²SCAN single point, 9 runs (10 atoms): from 7 s (200 k-points, light settings) to 21 s (200 k-points, spin-polarised, light settings) on 4 vCPUs (AMD EPYC), summing to 2.0 min.", "r²SCAN single point, 3 runs (spin-polarised, light settings): from 12 s (20 atoms, 96 k-points) to 27 s (20 atoms, 100 k-points) on 16 vCPUs, summing to 55 s.", "r²SCAN relaxation, 2 runs (10 atoms): 15 s (216 k-points, 6 steps) and 20 s (480 k-points, 4 steps) on 16 vCPUs (Intel Xeon).", "r²SCAN single point with band energies (10 atoms, 240 k-points, bands at 238 k-points): 15 s on 16 vCPUs (Intel Xeon).", "Together these used 37 vCPU-minutes."]}}